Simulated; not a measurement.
{"subject": "A step of wet etching: the Si–H bond of Si(SiH₃)₃–H, attacked in water by water, helped by ethylenediamine, with 3 further water molecules", "context": "The cluster is a free molecule that stands for one site of silicon, with no lattice to hold it. The etchant is met in amine etchants and strippers. Clusters and etchants are crossed systematically, so this needn't be a workable etch, and one step's rate isn't a film's etch rate.", "cluster_smiles": "[SiH3][Si:1]([SiH3])([SiH3])[H:2]", "etchant_smiles": "[OH2:3].NCCN", "numbered_atoms": "1 is the centre, 2 leaves it, and 3 or an atom like it attacks. Protons on N, O, S and halogens are free to move, so the names are of the starting forms.", "total_charge": 0, "method": {"search": "A learned potential (OrbMol-v2), with a correction for the solvent that we fitted to DFT, searched at random for the complexes, intermediates and saddles, with protons passing directly or by way of the other molecules. It kept only paths on which the named etchant breaks the named bond, though a water may bind the centre too, and which leave the cluster's other bonds whole. So an attack by another of the molecules, on another bond or on a capping group may be faster. Most of that search ran on a quicker network that we taught to copy the potential, which then refined the lowest. All structures are closed shells, so no path by way of radicals, or of the solid's own electrons and holes, was searched.", "structures_and_vibrations": "B3LYP-D4 in PySCF, in a C-PCM continuum of water with SMD's radii (but at least 2 Å for metals), then converged the lowest candidates, followed each saddle downhill to both its ends by relaxations in short steps, and gave the vibrations, by differences of its forces. Its basis is def2-SVP on H to F, and def2-TZVP on heavier atoms without the main groups' f functions, with diffuse functions on N, chalcogens and halogens. Every structure, vibration and energy here is from DFT or beyond. ", "energies": "Final energies are single points by PySCF, in the def2-TZVPD basis with density fitting, in SMD's continuum of water at 25 °C, with SMD18's radii for Br and I and at least 2 Å for each metal. Elements past Kr have def2's scalar-relativistic core potentials, and there is no other relativity, no spin–orbit coupling and no counterpoise correction. The second continuum is C-PCM, with 1.2 times the van der Waals radii (1.32 Å for H, and at least 2.4 Å for metals) and no surface tensions. The values in a vacuum are on the same structures. There most ions with two or more negative charges don't bind their last electrons, which only the basis holds in. CCSD(T) is a composite estimate of its basis limit in a vacuum, with ωB97M-V's solvation energy added: Hartree–Fock in quadruple zeta, MP2's correlation extrapolated from triple and quadruple zeta (both by PySCF), and Psi4's DLPNO-CCSD(T) less its local MP2 in triple zeta, with its normal cut-offs, but for a tight one on pairs and looser ones on triples. The bases are jun-cc-pV(n+d)Z for H, B to F and Al to Cl, cc-pwCVnZ for the d block, and aug-cc-pwCVnZ less its highest diffuse shell for the heavier p block, with core potentials from Cu on. The d block's outer cores and the heavier p block's d shells are correlated, and other cores are frozen. On 14 small reactions of ours, the local approximation was 0.014 eV (0.6% of their mean size) from canonical CCSD(T) on average, and at most 0.04 eV (3%), and bound every complex a little too weakly.", "charges_and_bond_orders": "Charges, Wiberg's bond orders (both in intrinsic atomic orbitals) and frontier levels are ωB97M-V's in SMD. Atoms are numbered by their lines in that point's own structure, and angles are in degrees.", "free_energies": "A free energy adds to each method's energy the zero-point and thermal terms of a rigid rotor and harmonic oscillator, with Grimme's free-rotor entropy for soft modes, at 1 mol/L. Each state is the lowest arrangement that was found for it, with no symmetry number or entropy of conformers, so values are for one bond. Changes of conformer and of hydrogen bonds, the moves of protons away from an intermediate's centre or within the reactants' and products' complexes, and a metal's uptake of water are all taken to be fast.", "barriers_and_rates": "The barrier is the largest rise in free energy along the path, from the separate reactants, their complex, or any intermediate that is reached before that rise's top. B3LYP-D4, with estimated thermal terms, judges which minima off the path are so reached. But where such a minimum seemed deep enough to raise the barrier, and its way in lay within about 30 kJ/mol of that top, ωB97M-V at 25 °C settles it for all methods. Every method's barrier is along the path that is lowest by ωB97M-V, which needn't be its own lowest. Rates are Eyring's, with no tunnelling or recrossing. The continuum is that of pure water at 25 °C at every temperature, which is a rough stand-in for a hot or concentrated bath, and its own entropy is counted in the energy. Bringing molecules together costs a gas's entropy here, so a barrier from the separate reactants probably grows too fast with temperature, by roughly 15 kJ/mol in 100 K, and these rates give no reliable activation energy."}, "known_errors": "These calculations missed their check against measurements, in every method. On 31 measured rates of molecules in water, ωB97M-V's barriers are 13 kJ/mol (17%) off on average, which is over a hundredfold in rate. It orders 49 of 53 clearly different pairs of molecules' rates rightly, but its differences are about as far off as the measured ones are large. Against 19 etch rates of Si, Ge and their compounds, each taken as one site's barrier, it's 27 kJ/mol (30%) off, and orders only 16 of 21 clear pairs rightly, so it doesn't predict selectivities. Its 22 activation energies are 30 kJ/mol (51%) too low on average. No molecule tested an oxidation, fluoride's attack on Si, or any bond of Si or Ge but Si–O, and nothing tested HfO₂, ZrO₂, a low-k film or any III–V compound but AlN. For Si–Si and Si–H bonds, ωB97M-V's barriers are 4 kJ/mol (5%) off on average against five etch rates of silicon, in baths with no oxidant. Water's own path also runs in such a bath, so a barrier above water's doesn't mean that this etchant slows the step. In our own tests, three new searches in place of the one, with an earlier and less thorough way of following them up, moved 102 barriers by 4 kJ/mol (6%) on average, 13 of them by over 10, and by at most 26. Converging and vibrating the structures again in a triple-zeta basis on every atom moved 21 smaller cases' barriers by 1.2 kJ/mol (1.4%) on average, and by at most 4. The forces leave out the grid's response. Adding it, on a finer grid, moved 34 structures' free energies by 0.3 kJ/mol on average (0.4% of a typical barrier), and by at most 3.", "separate_reactants": {"about": "The zero of every level is the cluster alone at 1 mol/L, and the etchant together with its waters at 1 mol/L, each in the continuum.", "cluster": {"centre": "Si2", "centre's_charge": -0.0, "centre's_neighbours": [{"atoms": "Si2–H8", "group": "H, which leaves", "length_ang": 1.491, "bond_order": 0.96, "charge": -0.09}, {"atoms": "Si2–Si1", "group": "SiH₃", "length_ang": 2.346, "bond_order": 1.0, "charge": 0.41, "angle_from_the_leaving_atom": 109}, {"atoms": "Si2–Si3", "group": "SiH₃", "length_ang": 2.346, "bond_order": 1.0, "charge": 0.41, "angle_from_the_leaving_atom": 109}, {"atoms": "Si2–Si4", "group": "SiH₃", "length_ang": 2.346, "bond_order": 1.0, "charge": 0.41, "angle_from_the_leaving_atom": 109}], "highest_filled_eV": -9.767, "lowest_empty_eV": 1.078}, "etchant_with_its_waters": {"molecules": "C₂H₈N₂ + 4 H₂O", "highest_filled_eV": -9.673}}, "mechanism": "associative: the centre takes a new group, and the bond breaks afterwards", "lowest_path_found": [{"point": "the reactants' complex", "molecules": "Si₄H₁₀ + C₂H₈N₂ + 4 H₂O", "free_energy_at_25_C_kJ_per_mol": {"ωB97M-V": 23.7, "PBE0-D3(BJ)": 24.4, "r²SCAN-D4": 26.3, "LC-ωPBE-D3(BJ)": 21.4, "ωB97M-V in C-PCM": 29.1}, "energy_without_thermal_terms_by_ωB97M-V_kJ_per_mol": -27.7, "centre": "Si2", "centre's_charge": -0.01, "centre's_neighbours": [{"atoms": "Si2–H5", "group": "H, which leaves", "length_ang": 1.482, "bond_order": 0.96, "charge": -0.1}, {"atoms": "Si2–Si1", "group": "SiH₃", "length_ang": 2.345, "bond_order": 1.0, "charge": 0.4, "angle_from_the_leaving_atom": 109}, {"atoms": "Si2–Si3", "group": "SiH₃", "length_ang": 2.345, "bond_order": 1.0, "charge": 0.41, "angle_from_the_leaving_atom": 109}, {"atoms": "Si2–Si4", "group": "SiH₃", "length_ang": 2.344, "bond_order": 1.0, "charge": 0.41, "angle_from_the_leaving_atom": 109}]}, {"point": "saddle 1", "what": "Between the two ends of its descents, Si2–O6 forms.", "unstable_mode_per_cm": "119i", "that_mode_mostly_changes": ["Si2–O6"], "free_energy_at_25_C_kJ_per_mol": {"ωB97M-V": 72.3, "PBE0-D3(BJ)": 70.4, "r²SCAN-D4": 70.6, "LC-ωPBE-D3(BJ)": 73.2, "ωB97M-V in C-PCM": 70.7}, "energy_without_thermal_terms_by_ωB97M-V_kJ_per_mol": 16.1, "centre": "Si2", "centre's_charge": 0.18, "centre's_neighbours": [{"atoms": "Si2–H5", "group": "H, which leaves", "length_ang": 1.487, "bond_order": 0.93, "charge": -0.13}, {"atoms": "Si2–Si1", "group": "SiH₃", "length_ang": 2.409, "bond_order": 0.89, "charge": 0.26, "angle_from_the_leaving_atom": 97}, {"atoms": "Si2–Si3", "group": "SiH₃", "length_ang": 2.337, "bond_order": 0.98, "charge": 0.4, "angle_from_the_leaving_atom": 118}, {"atoms": "Si2–Si4", "group": "SiH₃", "length_ang": 2.34, "bond_order": 0.98, "charge": 0.38, "angle_from_the_leaving_atom": 119}, {"atoms": "Si2–O6", "group": "OH", "length_ang": 2.275, "bond_order": 0.17, "charge": -0.91, "hydrogen_bonds_accepted": 2, "angle_from_the_leaving_atom": 78}]}, {"point": "intermediate 1", "what": "an adduct", "molecules": "Si₄H₁₁O⁻ + C₂H₉N₂⁺ + 3 H₂O", "free_energy_at_25_C_kJ_per_mol": {"ωB97M-V": 58.1, "PBE0-D3(BJ)": 56.9, "r²SCAN-D4": 60.7, "LC-ωPBE-D3(BJ)": 64.4, "ωB97M-V in C-PCM": 58.4}, "energy_without_thermal_terms_by_ωB97M-V_kJ_per_mol": -0.7, "centre": "Si2", "centre's_charge": 0.41, "centre's_neighbours": [{"atoms": "Si2–H5", "group": "H, which leaves", "length_ang": 1.497, "bond_order": 0.88, "charge": -0.16}, {"atoms": "Si2–Si1", "group": "SiH₃", "length_ang": 2.587, "bond_order": 0.68, "charge": 0.1, "angle_from_the_leaving_atom": 84}, {"atoms": "Si2–Si3", "group": "SiH₃", "length_ang": 2.34, "bond_order": 0.96, "charge": 0.32, "angle_from_the_leaving_atom": 122}, {"atoms": "Si2–Si4", "group": "SiH₃", "length_ang": 2.343, "bond_order": 0.96, "charge": 0.32, "angle_from_the_leaving_atom": 119}, {"atoms": "Si2–O6", "group": "OH", "length_ang": 1.846, "bond_order": 0.4, "charge": -0.89, "hydrogen_bonds_accepted": 2, "angle_from_the_leaving_atom": 92}]}, {"point": "saddle 2", "what": "Between the two ends of its descents, Si2–H5 breaks and H26 moves from N7 to H5.", "unstable_mode_per_cm": "1210i", "that_mode_mostly_changes": ["N7–H26", "H5–H26"], "free_energy_at_25_C_kJ_per_mol": {"ωB97M-V": 90.5, "PBE0-D3(BJ)": 83.2, "r²SCAN-D4": 77.2, "LC-ωPBE-D3(BJ)": 88.8, "ωB97M-V in C-PCM": 91.3}, "energy_without_thermal_terms_by_ωB97M-V_kJ_per_mol": 42.5, "centre": "Si2", "centre's_charge": 0.42, "centre's_neighbours": [{"atoms": "Si2–H5", "group": "H₂, which leaves", "length_ang": 2.03, "bond_order": 0.21, "charge": -0.29}, {"atoms": "Si2–Si1", "group": "SiH₃", "length_ang": 2.34, "bond_order": 0.96, "charge": 0.36, "angle_from_the_leaving_atom": 76}, {"atoms": "Si2–Si3", "group": "SiH₃", "length_ang": 2.339, "bond_order": 0.97, "charge": 0.38, "angle_from_the_leaving_atom": 78}, {"atoms": "Si2–Si4", "group": "SiH₃", "length_ang": 2.341, "bond_order": 0.96, "charge": 0.38, "angle_from_the_leaving_atom": 74}, {"atoms": "Si2–O12", "group": "OH", "length_ang": 1.745, "bond_order": 0.58, "charge": -0.9, "hydrogen_bonds_accepted": 1, "angle_from_the_leaving_atom": 178}], "other_changing_bonds": [{"atoms": "H5–H26", "length_ang": 1.017, "bond_order": 0.44}, {"atoms": "N7–H26", "length_ang": 1.334, "bond_order": 0.41}]}, {"point": "the products' complex", "molecules": "Si₄H₉O⁻ + C₂H₉N₂⁺ + H₂ + 3 H₂O", "free_energy_at_25_C_kJ_per_mol": {"ωB97M-V": -20.9, "PBE0-D3(BJ)": -19.4, "r²SCAN-D4": -30.3, "LC-ωPBE-D3(BJ)": -20.9, "ωB97M-V in C-PCM": -19.6}, "energy_without_thermal_terms_by_ωB97M-V_kJ_per_mol": -56.4, "centre": "Si2", "centre's_charge": 0.57, "centre's_neighbours": [{"atoms": "Si2–H5", "group": "H₂, which leaves", "length_ang": 5.631, "bond_order": 0, "charge": 0.01}, {"atoms": "Si2–Si1", "group": "SiH₃", "length_ang": 2.363, "bond_order": 0.92, "charge": 0.3}, {"atoms": "Si2–Si3", "group": "SiH₃", "length_ang": 2.363, "bond_order": 0.93, "charge": 0.32}, {"atoms": "Si2–Si4", "group": "SiH₃", "length_ang": 2.362, "bond_order": 0.93, "charge": 0.32}, {"atoms": "Si2–O13", "group": "O", "length_ang": 1.62, "bond_order": 0.9, "charge": -1.03, "hydrogen_bonds_accepted": 3}], "imaginary_modes_counted_as_real_per_cm": ["45i"]}], "barrier": {"at_25_C_kJ_per_mol": {"ωB97M-V": 90.5, "PBE0-D3(BJ)": 83.2, "r²SCAN-D4": 77.2, "LC-ωPBE-D3(BJ)": 88.8, "ωB97M-V in C-PCM": 91.3}, "range_over_the_methods_kJ_per_mol": 14.1, "that_range_as_percent_of_ωB97M-V's_barrier": 16, "by_ωB97M-V_it_runs": "from the separate reactants to saddle 2", "its_parts_by_ωB97M-V_kJ_per_mol": {"energy_in_a_vacuum": 31.5, "the_continuum": 11.0, "zero_point_energy": -6.3, "thermal_enthalpy": 0.7, "minus_T_times_entropy": 53.6}, "the_same_rise_by_the_structures'_B3LYP-D4_kJ_per_mol": 97.6}, "rates": [{"celsius": 25, "barrier_by_ωB97M-V_kJ_per_mol": 90.5, "log10_of_the_rate_per_second_with_1_mol_per_L_of_etchant": {"ωB97M-V": -3.1, "PBE0-D3(BJ)": -1.8, "r²SCAN-D4": -0.7, "LC-ωPBE-D3(BJ)": -2.8, "ωB97M-V in C-PCM": -3.2}, "log10_of_the_dilute_rate_constant_from_the_separate_reactants_by_ωB97M-V_L_per_mol_s": -3.1}, {"celsius": 80, "barrier_by_ωB97M-V_kJ_per_mol": 100.6, "log10_of_the_rate_per_second_with_1_mol_per_L_of_etchant": {"ωB97M-V": -2.0, "PBE0-D3(BJ)": -0.9, "r²SCAN-D4": 0.0, "LC-ωPBE-D3(BJ)": -1.8, "ωB97M-V in C-PCM": -2.1}}], "net_reaction": {"about": "That bond's reaction with the neutral reagent, between separate molecules in the continuum with no explicit water, each at 1 mol/L but for water, which is pure. Against eight measured equilibria, ωB97M-V's net reactions are 28 kJ/mol (109%) too favourable for the four in which HF replaces a borate's OH, and 6 (47%) off on average for the rest.", "smiles": "O + [SiH3][SiH]([SiH3])[SiH3] >> O[Si]([SiH3])([SiH3])[SiH3] + [H][H]", "free_energy_at_25_C_kJ_per_mol": {"ωB97M-V": -34.3, "PBE0-D3(BJ)": -27.4, "r²SCAN-D4": -38.5, "LC-ωPBE-D3(BJ)": -30.3, "CCSD(T)": -31.4, "ωB97M-V in C-PCM": -41.6}, "energy_without_thermal_terms_by_ωB97M-V_kJ_per_mol": -20.8}, "other_saddles_or_held_points": {"about": "These are the structures' own B3LYP-D4 energies, with no thermal terms, above the reactants' complex. None is on the paths above.", "list": [{"between": ["intermediate 1", "an intermediate with the bond broken and a new group on the centre"], "is_a_saddle": true, "energy_kJ_per_mol": 72.5, "changing_bonds_ang": ["Si–H 1.83", "O–H 1.25", "N–H 1.26"]}, {"between": ["the products' complex", "an adduct"], "is_a_saddle": true, "energy_kJ_per_mol": 81.8, "changing_bonds_ang": ["Si–H 2.02", "H–H 1.31", "N–H 1.12"]}]}, "starts_in_the_search": 9763, "series": ["Si–H, with H or SiH₃ on the centre, in which what changes is the number of SiH₃ groups on the centre", "Si–H, with OH or SiH₃ on the centre, in which what changes is the number of SiH₃ groups on the centre", "Si–H, with F or SiH₃ on the centre, in which what changes is the number of SiH₃ groups on the centre", "Si–H, with SiH₃ or GeH₃ on the centre, in which what changes is the number of GeH₃ groups on the centre", "M–H with three M′H₃ groups, in which what changes is the elements M and M′", "Si–H, with SiH₃ or OSiH₃ on the centre, in which what changes is the number of OSiH₃ groups on the centre", "Si(SiH₃)₃–H with each etchant"], "structures_ang": {"the separate cluster": ["Si -0.854 -2.035 -0.219", "Si -0.554 0.232 0.304", "Si -0.176 1.452 -1.663", "Si 1.281 0.477 1.745", "H 0.366 -2.557 -0.890", "H -1.093 -2.835 1.012", "H -2.010 -2.222 -1.136", "H -1.780 0.748 0.977", "H 1.048 0.942 -2.337", "H 0.017 2.896 -1.365", "H -1.322 1.314 -2.602", "H 1.491 1.907 2.096", "H 1.077 -0.292 3.001", "H 2.510 -0.028 1.078"], "the reactants' complex": ["Si -1.622 -2.437 1.383", "Si 0.046 -0.812 1.670", "Si -0.811 0.973 2.926", "Si 1.898 -1.735 2.772", "H 0.463 -0.316 0.338", "O 3.701 -0.247 -0.263", "N -2.292 1.316 -0.993", "C -2.325 0.600 -2.279", "C -1.198 -0.425 -2.387", "N 0.161 0.126 -2.432", "O -0.107 2.799 -0.299", "O 2.361 2.060 0.618", "O 2.005 -1.780 -1.878", "H -2.014 -3.005 2.700", "H -1.143 -3.547 0.516", "H -2.830 -1.840 0.753", "H -2.005 1.568 2.270", "H 0.212 2.037 3.103", "H -1.215 0.486 4.272", "H 1.458 -2.329 4.063", "H 2.918 -0.694 3.064", "H 2.528 -2.806 1.957", "H 3.098 -0.788 -0.821", "H 3.169 0.528 0.022", "H -3.039 2.014 -0.967", "H -2.497 0.666 -0.230", "H -3.287 0.077 -2.432", "H -2.226 1.342 -3.089", "H -1.354 -1.029 -3.294", "H -1.263 -1.120 -1.533", "H 0.305 0.791 -1.669", "H 0.299 0.653 -3.298", "H -0.003 3.448 -1.010", "H -0.898 2.228 -0.574", "H 1.451 2.269 0.289", "H 2.276 2.040 1.583", "H 2.457 -2.033 -2.697", "H 1.324 -1.079 -2.155"], "saddle 1": ["Si -1.674 -2.857 2.562", "Si -1.119 -0.720 1.599", "Si -2.643 0.650 2.723", "Si 1.106 -0.593 2.311", "H -1.401 -1.068 0.181", "O -0.654 1.235 0.533", "N 0.434 0.437 -1.771", "C 1.636 1.201 -2.190", "C 2.823 0.967 -1.267", "N 3.370 -0.391 -1.402", "O 1.454 -2.354 -1.465", "O -1.969 1.099 -3.258", "O -2.575 2.265 -0.884", "H -0.802 -3.985 2.098", "H -3.073 -3.314 2.276", "H -1.561 -2.874 4.056", "H -1.974 1.842 3.313", "H -3.699 1.142 1.793", "H -3.347 -0.047 3.839", "H 2.030 -1.082 1.252", "H 1.346 -1.442 3.514", "H 1.523 0.792 2.662", "H -0.192 1.895 1.069", "H 0.079 0.761 -0.808", "H 0.620 -0.579 -1.725", "H -0.355 0.586 -2.430", "H 1.886 0.920 -3.225", "H 1.365 2.266 -2.183", "H 3.577 1.744 -1.488", "H 2.508 1.114 -0.222", "H 4.064 -0.561 -0.672", "H 3.868 -0.478 -2.292", "H 1.238 -2.618 -0.558", "H 2.215 -1.700 -1.374", "H -2.298 1.508 -2.414", "H -2.545 0.335 -3.410", "H -3.413 2.022 -0.463", "H -1.848 1.881 -0.281"], "intermediate 1": ["Si 4.338 -0.414 -1.128", "Si 2.188 0.580 -0.089", "Si 1.965 -1.462 1.032", "Si 1.388 0.692 -2.288", "H 3.111 1.656 0.393", "O 0.735 1.346 0.752", "N -2.345 -1.208 -1.958", "C -1.592 -1.611 -0.761", "C -2.145 -0.985 0.510", "N -1.916 0.483 0.578", "O -2.913 1.470 -2.015", "O -2.443 1.405 3.244", "O 0.275 1.120 3.398", "H 5.328 -0.975 -0.136", "H 4.288 -1.507 -2.168", "H 5.158 0.649 -1.818", "H 3.093 -1.652 1.990", "H 0.712 -1.683 1.815", "H 2.054 -2.574 0.043", "H 0.083 1.398 -2.475", "H 1.197 -0.687 -2.823", "H 2.360 1.369 -3.196", "H 0.650 2.295 0.564", "H -2.366 0.983 -0.211", "H -1.854 -1.521 -2.798", "H -3.255 -1.674 -1.971", "H -0.543 -1.306 -0.893", "H -1.589 -2.705 -0.617", "H -3.228 -1.161 0.594", "H -1.656 -1.431 1.385", "H -2.283 0.863 1.475", "H -0.892 0.728 0.562", "H -2.686 0.492 -2.106", "H -2.146 1.936 -2.383", "H -1.471 1.312 3.413", "H -2.862 0.733 3.803", "H 0.755 1.829 3.851", "H 0.509 1.218 2.434"], "saddle 2": ["Si -1.239 0.954 1.298", "Si -0.239 2.153 -0.445", "Si 0.334 1.020 -2.410", "Si 1.492 3.524 0.331", "H 1.226 0.911 0.214", "O -3.341 1.450 -2.120", "N 1.931 -1.311 -0.084", "C 2.443 -1.923 1.156", "C 1.366 -2.044 2.225", "N 0.308 -2.990 1.840", "O -2.930 -1.176 -1.336", "O -1.496 3.190 -1.066", "O -0.691 -2.865 -0.764", "H -2.673 1.323 1.490", "H -0.541 1.249 2.581", "H -1.192 -0.513 1.092", "H 0.048 -0.435 -2.324", "H -0.390 1.544 -3.604", "H 1.791 1.169 -2.677", "H 2.746 3.296 -0.440", "H 1.182 4.983 0.218", "H 1.787 3.260 1.767", "H -3.278 1.521 -3.085", "H -2.730 2.145 -1.774", "H 2.658 -1.270 -0.804", "H 1.527 -0.053 0.099", "H 2.874 -2.916 0.939", "H 3.256 -1.285 1.534", "H 0.904 -1.059 2.391", "H 1.861 -2.331 3.170", "H -0.455 -2.951 2.519", "H 0.668 -3.947 1.876", "H -3.582 -1.297 -0.630", "H -3.018 -0.228 -1.595", "H 1.138 -1.835 -0.477", "H -1.901 3.804 -0.433", "H -0.440 -2.865 0.203", "H -1.404 -2.204 -0.874"], "the products' complex": ["Si -2.538 1.282 0.301", "Si -0.708 1.336 -1.192", "Si -0.405 3.621 -1.715", "Si -1.510 0.334 -3.175", "H 4.216 -0.821 0.485", "O 2.209 2.225 0.796", "N 0.834 -1.105 1.440", "C -0.359 -1.878 1.876", "C -0.642 -3.093 1.007", "N -0.907 -2.745 -0.393", "O 1.839 0.938 3.166", "O 1.236 -1.683 -1.870", "O 0.638 0.655 -0.601", "H -3.087 -0.093 0.482", "H -2.157 1.778 1.655", "H -3.653 2.139 -0.193", "H -1.610 4.176 -2.394", "H -0.161 4.451 -0.502", "H 0.756 3.828 -2.628", "H -0.490 0.318 -4.261", "H -2.683 1.104 -3.682", "H -1.964 -1.070 -2.969", "H 3.659 -0.322 0.622", "H 1.638 1.624 0.219", "H 1.626 -1.725 1.235", "H 1.147 -0.446 2.184", "H -1.214 -1.186 1.881", "H -0.186 -2.210 2.909", "H 0.228 -3.771 1.037", "H -1.484 -3.630 1.481", "H -1.708 -2.112 -0.457", "H 0.667 -0.492 0.583", "H 2.009 1.490 2.358", "H 1.174 1.428 3.672", "H 0.493 -2.128 -1.377", "H 1.162 -0.763 -1.519", "H 3.109 2.133 0.452", "H -1.173 -3.586 -0.909"]}, "run_times": ["search by a learned potential (OrbMol-v2) plus a model of solvation (38 atoms): 1,092 s on 32 vCPUs (AMD EPYC).", "convergence of saddles, with the descents to their ends, by B3LYP-D4 in C-PCM water, in PySCF, 5 runs (38 atoms): 774 to 2,289 s each on 16 vCPUs (AMD EPYC).", "relaxation of the lowest candidates by B3LYP-D4 in C-PCM water, in PySCF, 3 runs (38 atoms): 713 to 981 s each on 16 vCPUs (AMD EPYC, Intel Xeon).", "vibrations by B3LYP-D4 in C-PCM water, in PySCF, 5 runs (38 atoms): 1,174 to 1,519 s each on 32 vCPUs (AMD EPYC, Intel Xeon).", "search by a learned potential (OrbMol-v2) plus a model of solvation, 3 runs (14 to 24 atoms): 21 to 1,442 s each on 16 vCPUs (AMD EPYC).", "relaxation of the lowest candidates by B3LYP-D4 in C-PCM water, in PySCF, 4 runs (2 to 15 atoms): 12 to 36 s each on 4 vCPUs (AMD EPYC).", "vibrations by B3LYP-D4 in C-PCM water, in PySCF, 3 runs (14 to 24 atoms): 98 to 399 s each on 16 vCPUs (AMD EPYC).", "relaxation of the lowest candidates by B3LYP-D4 in C-PCM water, in PySCF (24 atoms): 288 s on 8 vCPUs (Intel Xeon).", "search by a learned potential (OrbMol-v2) plus a model of solvation, 2 runs (2 to 3 atoms): 10 to 13 s each on 4 vCPUs (AMD EPYC).", "vibrations by B3LYP-D4 in C-PCM water, in PySCF, 2 runs (2 to 3 atoms): 4 to 7 s each on 4 vCPUs (AMD EPYC).", "def2-TZVPD single points in PySCF, in four functionals in SMD water, and in ωB97M-V also in C-PCM and a vacuum, 5 runs (38 atoms): 896 to 1,626 s each on 8 vCPUs (AMD EPYC, Intel Xeon).", "def2-TZVPD single points in PySCF, in four functionals in SMD water, and in ωB97M-V also in C-PCM and a vacuum, 5 runs (2 to 24 atoms): 5 to 461 s each on 4 vCPUs (AMD EPYC)."]}